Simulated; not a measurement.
{"formula": "Zn7Ga3", "space_group": "P-1", "property": "orbital make-up of the electronic states", "method": {"name": "r²SCAN, with Löwdin's projections of the states", "program": "our DFT code", "known_error": "In our tests on 61 crystals, our DFT code and VASP agreed within 0.05 eV on a centre and 1 point on a share nine times in ten, but another choice of orbitals often changes a share by 10 to 60% of itself, and typically moves a centre by 0.1 eV, or by 0.3 for an early metal's d and 0.7 for a metal's p."}, "notes": ["Our DFT code projects the states on free atoms' orbitals, made orthogonal by Löwdin's method, and our own script averages over energy, so counts and shares are approximate.", "A shell's centre is the mean energy of the middle 80% of its filled states, over all its element's atoms, and its marks are the means around their 10% and 90% points. Its count includes its share of the bonds, so a formally empty shell has one too.", "In our tests against measurement (in arXiv:1505.05245 and arXiv:2007.11150), r²SCAN put the d states of Zn and Cd 1.6 to 3.2 eV too high.", "Energies are from the Fermi level, and states are counted down to −17 eV. A shell may have gaps between its marks, so its centre is a mean and needn't be a level. Weight in a distant band can pull a mark far out, and the centre too.", "Densities of states are of both spins, and are converged to about 5%, except beside narrow peaks and in dips. Those at the Fermi level are averaged over about 0.1 eV, so beside a steep edge they take in its tail."], "caution": "Some of these results are doubtful; see the notes after them.", "structure": {"cell": {"a": 4.096, "b": 5.477, "c": 7.263, "alpha": 101.6, "beta": 91.62, "gamma": 98.34}, "sites": [["Zn", "1a", 0, 0, 0], ["Zn", "2i", 0.2398, 0.6003, 0.4167], ["Zn", "2i", 0.3835, 0.6965, 0.7872], ["Zn", "2i", 0.4447, 0.208, 0.8224], ["Ga", "1c", 0, 0.5, 0], ["Ga", "2i", 0.1348, 0.0906, 0.3696]], "relaxed_in": "r²SCAN", "starting_structure": "a calculated one from the Alexandria database"}, "values": {"filled_shells": {"Zn 3d": {"electrons_per_atom": 10.0, "centre_eV": -7.92, "lower_mark_eV": -8.5, "upper_mark_eV": -7.4}, "Ga 4s": {"electrons_per_atom": 1.5, "centre_eV": -6.7, "lower_mark_eV": -10.1, "upper_mark_eV": -2.1}, "Ga 4p": {"electrons_per_atom": 3.1, "centre_eV": -3.91, "lower_mark_eV": -8.5, "upper_mark_eV": -0.8}}, "states_at_the_fermi_level_per_eV_per_atom": 0.24, "mean_states_per_eV_per_atom_in_ranges_from_the_fermi_level": {"−1.5 to 0 eV": 0.27, "−0.3 to 0 eV": 0.25, "0 to 0.3 eV": 0.25, "0 to 1.5 eV": 0.28}, "shares_at_the_fermi_level_percent": {"Ga 4p": 43, "Ga 4s": 8, "Zn 3d": 3, "the rest": 46}, "states_at_the_fermi_level_per_eV_per_atom_of_its_element": {"Zn 3d": 0.009, "Ga 4s": 0.064, "Ga 4p": 0.35}}, "ground_state": {"method": "r²SCAN", "program": "our DFT code", "energy_above_hull_meV_per_atom": 58, "magnetic_order": "none"}, "notes_on_the_results": {"notes": ["Within 1.5 eV of the Fermi level the density of states, per eV and atom and averaged over about 0.1 eV, is highest (0.33) at the upper end of that range. Within 1.5 eV of the Fermi level it is lowest (0.24) at −0.40 eV.", "The rest of the states lies in shells that aren't named, such as most elements' outer s, or in no orbital, as between the atoms. At the Fermi level it is so large that the named shells are a poor description. Most metals' empty p shells aren't projected on, so their neighbours' counts and shares take in part of that weight.", "The remaining notes are on the crystal's structure and ground state.", "Started from a learned potential's guess instead, DFT relaxes the crystal into another form, with space group P-1 and 16.83 Å³ per atom, which is 16 meV per atom lower, and which the energy above the hull doesn't count."]}, "run_times": {"this_property": ["Our DFT code, r²SCAN single point with density of states (10 atoms, 315 k-points, 2,080-point k-mesh for the density of states): 64 s on 16 vCPUs (AMD EPYC)."]}}